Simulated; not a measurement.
{"formula": "SbOF3", "space_group": "Immm", "property": "spin–orbit splittings at the band edges", "method": {"name": "r²SCAN with spin–orbit coupling", "program": "dft", "known_error": "In our tests on 11 semiconductors with no atom heavier than tellurium, r²SCAN's split-off energies were typically 5% under the measured ones (in Carrier and Wei, arXiv:cond-mat/0403409), while its gaps are usually too narrow, and its spin splittings have had only one test against measurement (Sakano et al., arXiv:1205.3005)."}, "notes": ["The bands, and so the gap, were made self-consistent with spin–orbit coupling, with no atom moved.", "The crystal has an inversion, which with time reversal keeps every level twofold, so no band's spins are split.", "Coordinates of k are in the reciprocal axes of the conventional cell.", "The remaining notes are on the crystal's structure and ground state.", "The gap of a halide in r²SCAN+rVV10 is typically 25 to 35% too narrow, by our tests."], "caution": "The crystal's structure or ground state is in some doubt; see the notes after the results.", "values": {"r²SCAN_gap_without_the_coupling_eV": 2.55, "r²SCAN_gap_with_the_coupling_eV": 2.55, "valence_top_at": "zone-boundary point k = (0.5, 0, 0.5)", "conduction_bottom_at": "Γ", "valence_spin_splitting_meV": 0, "valence_spin_splitting_coefficient_α_eV_Å": 0, "conduction_spin_splitting_meV": 0, "conduction_spin_splitting_coefficient_α_eV_Å": 0}, "structure": {"cell": {"a": 3.748, "b": 4.066, "c": 8.143}, "sites": [["Sb", "2a", 0, 0, 0], ["O", "2b", 0, 0.5, 0.5], ["F", "2d", 0.5, 0, 0.5], ["F", "4i", 0, 0, 0.2293]], "relaxed_in": "r²SCAN+rVV10", "starting_structure": "a calculated one from the Materials Project"}, "ground_state": {"method": "r²SCAN+rVV10", "program": "dft", "energy_above_hull_meV_per_atom": 37, "magnetic_order": "none"}, "notes_on_the_results": {"notes": ["Without the coupling, neither edge is a threefold level that lies clear of the other bands, so no split-off energy is given.", "The remaining notes are on the crystal's structure and ground state.", "Another structure of this formula, one built by analogy with a form of IOF₃, in space group P2_12_12_1, whose strongest bonds, judged by their lengths, form a three-dimensional network, lies 31 meV per atom below the crystal."]}, "run_times": {"this_property": ["r²SCAN single point, 2 runs (5 atoms): 5 s (128 k-points) and 9 s (600 k-points) on 4 vCPUs (Intel Xeon).", "r²SCAN single point with band energies, 2 runs (5 atoms, 128 k-points): 7 s (bands at 36 k-points) and 14 s (bands at 169 k-points) on 4 vCPUs (Intel Xeon).", "r²SCAN+SOC single point with band energies (5 atoms, 128 k-points, with a search for the band edges over many further k-points): 32 s on 4 vCPUs (Intel Xeon).", "Together these used 4.5 vCPU-minutes."]}}